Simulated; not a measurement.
{"formula": "Ba2(HF)3(AsF6)(BF4)2F", "space_group": "P6_3/mmc", "property": "band gap under pressure", "method": {"name": "r²SCAN, from cells of slightly less and more volume with the shape and atoms relaxed, at 0 K", "program": "dft", "known_error": "In our tests of r²SCAN on nine mostly stiff crystals without moments, the gap's dE/d ln V was on average 1.0 eV from the measured one and its dE/dP 7 meV per GPa, though a soft crystal's error per GPa can be many times that."}, "notes": ["The remaining notes are on the crystal's structure and ground state.", "The gap of a halide in r²SCAN is typically 25 to 35% too narrow, by our tests."], "caution": "Some of these results are doubtful; see the notes after them.", "structure": {"cell": {"a": 6.92, "c": 17.444}, "sites": [["Ba", "4f", "1/3", "2/3", 0.1236], ["B", "4f", "1/3", "2/3", 0.6105], ["As", "2a", 0, 0, 0], ["H", "6h", 0.1124, 0.2248, 0.25], ["F", "2b", 0, 0, 0.25], ["F", "4f", "1/3", "2/3", 0.5296], ["F", "6h", 0.1959, 0.3918, 0.25], ["F", "12k", 0.1182, 0.2364, 0.0577], ["F", "12k", 0.4435, 0.887, 0.6367]], "relaxed_in": "r²SCAN", "starting_structure": "a calculated one from the Materials Project"}, "values": {"gap_slope_with_pressure_meV_per_GPa": -48.4, "gap_slope_with_log_volume_eV": 1.36, "least_direct_gap_slope_with_log_volume_eV": 1.36, "hydrostatic_bulk_modulus_GPa": 28.2}, "ground_state": {"method": "r²SCAN", "program": "dft", "energy_above_hull_meV_per_atom": 0, "band_gap_eV": 6.64, "magnetic_order": "none"}, "notes_on_the_results": {"notes": ["With 2% less and more volume (steps of 0.02 in ln V), and the shape and atoms relaxed, the pressure changes by +0.59 and −0.53 GPa, which is a bulk modulus of 28.2 GPa. Each 1% of volume changes a by 0.17% and c by 0.66%.", "The r²SCAN gap changes by −30 meV when squeezed and by +25 meV when stretched, so dE/d ln V is 1.36 eV and dE/dP is −48.4 meV per GPa.", "The gap stays direct, so the least direct gap has nearly the same slope.", "Its elastic constants didn't settle whether the structure is mechanically stable, and these results are for it with its symmetry kept."]}, "run_times": {"this_property": ["r²SCAN relaxation in a fixed cell, 5 runs (52 atoms, 108 k-points): from 14 s (2 steps) to 68 s (6 steps) on 16 vCPUs, summing to 3.6 min.", "r²SCAN single point with band energies, 3 runs (52 atoms, 32 k-points, bands at 20 k-points): 34 to 38 s each on 16 vCPUs (Intel Xeon), summing to 1.8 min.", "Together these used 87 vCPU-minutes."]}}